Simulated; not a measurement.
{"formula": "CsIrS2", "space_group": "R-3m", "property": "effective masses", "method": {"name": "r²SCAN without spin–orbit coupling or phonons, as the bare bands' conductivity masses, averaged over each edge's carriers at 300 K", "program": "The DFT code and BoltzTraP2 26.3.1", "known_error": "In our tests against HSE06 with spin–orbit coupling, r²SCAN's mean masses were 8% off for the electrons of 12 semiconductors and 13% off for the holes of nine, which were mostly too light."}, "notes": ["A carrier's mass is the harmonic mean over directions.", "The distance to the next band is the least at one k-point, among the states within 0.1 eV of the edge.", "Spin–orbit coupling on its heavy atoms can change the masses markedly.", "Coordinates of k are in the reciprocal axes of the conventional cell.", "The remaining notes are on the crystal's structure and ground state.", "The gap in r²SCAN is typically 20 to 30% too narrow, by our tests."], "structure": {"cell": {"a": 3.762, "c": 21.933}, "sites": [["Cs", "3a", 0, 0, 0], ["Ir", "3b", 0, 0, 0.5], ["S", "6c", 0, 0, 0.2161]], "relaxed_in": "r²SCAN", "starting_structure": "a calculated one from the Alexandria database"}, "values": {"electron_mass_mₑ": 0.45, "electron_masses_by_direction_mₑ": {"in the ab plane": 0.39, "along c": 0.64}, "electron_density_of_states_mass_mₑ": 1.6, "effective_density_of_conduction_states_at_300_K_per_cm3": 4.9e+19, "conduction_bottom_at": "near k = (0.26, 0, 0.68)", "distance_to_the_next_conduction_band_eV": 0.88, "hole_mass_mₑ": 0.99, "hole_masses_by_direction_mₑ": {"in the ab plane": 0.73, "along c": 3.2}, "hole_density_of_states_mass_mₑ": 4.3, "effective_density_of_valence_states_at_300_K_per_cm3": 2.3e+20, "valence_top_at": "near k = (0.15, 0, 1.21)", "distance_to_the_next_valence_band_eV": 0.56}, "ground_state": {"method": "r²SCAN", "program": "dft", "energy_above_hull_meV_per_atom": 18, "magnetic_order": "none"}, "run_times": {"this_property": ["r²SCAN single point with band energies, 7 runs (4 atoms, 108 k-points): from 4 s (bands at 2 k-points) to 12 s (bands at 320 k-points) on 4 vCPUs (Intel Xeon), summing to 59 s.", "BoltzTraP2, band interpolation and Boltzmann transport (4 atoms, 4 bands, 671 irreducible k-points): 41 s on 4 vCPUs (Intel Xeon).", "Together these used 6.7 vCPU-minutes."]}}